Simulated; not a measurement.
{"material": "amorphous Si₂N₂O", "defect": "interstitial K", "method": "These results are calculated by density functional theory, in the hybrid HSE06 unless a key names another functional. The film is modelled by 6 periodic cells, with no surface, which were chosen from 32 for a low energy, a wide gap and few dangling bonds. First the learned potential PET-MAD-S 1.6 quenched 1 from the melt at about 60 K/ps, with springs to keep hot anions from pairing; learned NEP potentials quenched 5 from the melt at about 4 K/ps and a chosen density, with springs against gas molecules, and the learned PET-MAD-S 1.6 annealed those. r²SCAN then aged each by keeping whichever of over 100 local disturbances lowered it, and r²SCAN+rVV10 relaxed it to zero stress. Plain r²SCAN then relaxed its atoms once more. Each site is a random hollow of a cell. The film only relaxes about the defect, and isn't melted or annealed with it, so an impurity that was there during growth may be bonded otherwise. The search can move the defect by a bond or more, and to another place at each charge. Our plane-wave PAW DFT code relaxed each charge at fixed volume and spin, first in r²SCAN (500 eV) from distorted starts and from the neighbouring charges' structures, and then in HSE06 (450 eV) from the best of those, at the k-point (¼, ¼, ¼), with Γ too for the band edges. Spin–orbit coupling and zero-point motion are left out. Charged cells have Kumagai and Oba's correction, and vertical levels that of Gake et al., both in our own code, with the film's dielectric constants from perturbation theory in r²SCAN, at Γ in one to three of its cells.", "known_error": "In our tests, mostly on vacancies, H and main-group guests in oxides and nitrides, a site's thermodynamic level in HSE06 moved by 0.05 eV in VASP at the same structures (root mean square), by 0.2 in a cell four times as large, and by 0.2 with 60% more starts, which moved a mean of six sites by 0.1. Most hardly moved, and a few by 1 eV or more. Those starts moved HSE06's vertical levels by 0.4 eV, and formation energies in both HSE06 and r²SCAN by 0.2, apart from two sites in Si₃N₄. Where we compared them, HSE06's gaps of such cells lay from about 1.5 eV under measured ones (SiO₂ and AlN) to about 1 over (Nb₂O₅), so whether a level near an edge is in a real film's gap isn't settled.", "check_against_measurements": "We found no measured level of an identified defect in an amorphous nitride. In HSE06, eleven vertical levels in amorphous oxides were 0.9 eV from measured absorption, photoemission and detrapping energies (root mean square), which misses our bar of 0.6, though an absorption also has the attraction that these leave out. The error in a change was 1.2 eV, against 2.1 for predicting none. HSE06's thermodynamic levels in two silicate glasses failed against redox potentials in melts: under 80% of pairs were in order, and changes were worse than predicting none. A melt compensates each charge and these cells don't, and the errors follow the defect's charge, by about 1 eV for each unit.", "definitions": "A level is the Fermi level at which two relaxed charges are equal in energy, whatever barrier lies between them. A vertical level keeps the atoms of its first charge, and has no attraction between electron and hole. Each method's edges are its own highest filled and lowest empty levels of the same cell with nothing added. They can be tail states, and they and the film's own traps can lie on the miscoordinated atoms that a fast quench leaves. U is the level at which a charge gains an electron less that at which it loses one. It is given only at sites where every carrier is on or beside the defect, and the spin on the K changes in both steps with no bond between anions made or broken, so its mean needn't be the difference of the mean levels. A carrier counts as spread if under about half of it lies in a sphere of 15 atoms' volume. So small a cell can't hold a shallow, hydrogen-like state. A state with no unpaired electron is spin-restricted. Each method has its own state of each charge, which is the lowest that it found, except that one with a spread carrier has to be 0.7 eV lower to count, and one with a carrier trapped elsewhere 0.5 eV. Charges that weren't tried can be lower, as the film itself can trap further carriers. A bond is any contact within 0.45 Å of the covalent radii's sum that no third atom bridges at over 80°. Formation energies have the Fermi level at the method's own valence edge, and exchange atoms with bcc K. They leave out what the glass itself gained, where undoing the defect shows a gain. If the K held all the change, its formal valence would be the charge. An atom's spin or share is that in its Voronoi cell.", "charges_tried": ["+1", "0"], "site": "3 of 6", "place_angstrom": [8.44, 8.12, 6.87], "the_host_cells_atoms_by_number_of_bonds_in_r2scan": {"N": {"2": 1, "3": 42, "4": 1}, "O": {"2": 22}, "Si": {"4": 44}}, "structure_before_relaxing_made_from_the_r2scan_host": {"lattice_angstrom": [[10.882, 0.043, 0.028], [0.043, 10.531, -0.112], [0.028, -0.112, 10.928]], "positions_angstrom": {"N1": [3.54, 1.75, 7.59], "N2": [4.37, 1.35, 4.31], "N3": [6.91, 5.54, 5.62], "N4": [8.77, 7.48, 9.7], "N5": [7.25, 0.51, 3.97], "N6": [9.35, 7.92, 1.51], "N7": [2.83, 6.59, 3.69], "N8": [6.58, 8.0, 3.61], "N9": [4.87, 3.47, 5.88], "N10": [1.33, 0.74, 10.61], "N11": [2.66, 8.43, 6.0], "N12": [3.5, 10.51, 1.54], "N13": [9.22, 5.3, 0.28], "N14": [0.47, 10.29, 5.78], "N15": [8.69, 10.05, 10.65], "N16": [6.85, 6.48, 1.31], "N17": [10.92, 7.11, 3.71], "N18": [3.89, 5.09, 1.37], "N19": [2.04, 6.16, 10.32], "N20": [1.95, 9.88, 8.11], "N21": [6.34, 1.31, 6.62], "N22": [5.47, 5.63, 9.98], "N23": [1.88, 7.98, 1.6], "N24": [10.77, 5.55, 8.6], "N25": [2.93, 4.0, 3.85], "N26": [4.69, 7.68, 1.34], "N27": [8.09, 1.67, 8.77], "N28": [4.8, 7.43, 5.56], "N29": [6.72, 2.89, 4.08], "N30": [7.58, 9.65, 8.17], "N31": [2.05, 2.85, 5.73], "N32": [10.25, -0.04, 8.55], "N33": [5.35, 5.42, 3.75], "N34": [8.02, 5.11, 8.52], "N35": [9.54, 5.86, 6.01], "N36": [0.86, 2.49, 1.92], "N37": [0.3, 8.65, 10.29], "N38": [3.69, 9.12, 3.49], "N39": [1.55, 3.73, 10.6], "N40": [7.3, 3.44, 10.73], "N41": [10.88, 4.27, 4.09], "N42": [4.73, 9.72, 7.41], "N43": [5.84, 3.13, 8.7], "N44": [8.96, 3.05, 2.29], "O45": [6.29, 0.71, 10.39], "O46": [0.34, 7.77, 7.07], "O47": [1.95, 0.72, 3.89], "O48": [6.03, 8.27, 9.91], "O49": [2.86, 8.91, 10.51], "O50": [10.34, 1.63, 4.09], "O51": [3.95, 7.26, 8.25], "O52": [1.28, 5.48, 6.0], "O53": [9.19, 1.22, 6.46], "O54": [0.64, 2.01, 7.7], "O55": [7.22, 1.41, 1.57], "O56": [8.78, 5.78, 3.1], "O57": [8.95, 8.87, 4.18], "O58": [8.04, 3.49, 6.53], "O59": [10.03, 2.57, 10.71], "O60": [1.28, 5.42, 1.89], "O61": [6.84, 9.31, 5.75], "O62": [6.55, 7.17, 7.9], "O63": [6.74, 9.43, 1.44], "O64": [3.84, 0.51, 9.84], "O65": [0.08, 9.72, 2.98], "O66": [2.2, 4.15, 8.12], "Si67": [9.97, 5.73, 4.25], "Si68": [1.35, 4.88, 9.32], "Si69": [1.69, 7.78, 10.83], "Si70": [1.44, 6.79, 2.74], "Si71": [4.1, 8.18, 6.9], "Si72": [7.39, 8.16, 8.93], "Si73": [6.05, 1.45, 4.75], "Si74": [6.26, 7.97, 1.94], "Si75": [8.14, 5.13, 6.73], "Si76": [8.88, 3.58, 0.58], "Si77": [2.27, 5.05, 0.65], "Si78": [10.57, 2.9, 3.01], "Si79": [2.83, 0.15, 0.1], "Si80": [5.19, 6.1, 0.76], "Si81": [2.08, 2.7, 7.38], "Si82": [3.43, 8.73, 1.81], "Si83": [6.05, 4.27, 4.82], "Si84": [6.04, 6.73, 4.68], "Si85": [7.97, 2.02, 7.12], "Si86": [0.76, 10.09, 9.39], "Si87": [3.78, 5.25, 3.12], "Si88": [1.28, 9.05, 6.69], "Si89": [0.08, 6.16, 6.92], "Si90": [3.43, 7.88, 4.6], "Si91": [3.47, 0.17, 8.29], "Si92": [5.33, 7.04, 9.05], "Si93": [7.73, 2.02, 2.98], "Si94": [10.62, 0.82, 7.11], "Si95": [6.78, 2.12, 9.77], "Si96": [1.5, 4.24, 4.89], "Si97": [6.36, 10.09, 7.05], "Si98": [6.67, 4.49, 9.46], "Si99": [7.17, 0.12, 0.64], "Si100": [3.39, 0.25, 3.37], "Si101": [0.43, 0.3, 4.22], "Si102": [3.54, 2.79, 4.89], "Si103": [10.03, 8.44, 3.06], "Si104": [8.55, 6.32, 1.54], "Si105": [0.7, 2.42, 0.31], "Si106": [5.05, 2.54, 7.3], "Si107": [9.27, 5.8, 9.52], "Si108": [8.68, 0.1, 9.11], "Si109": [9.56, 8.53, 10.86], "Si110": [7.42, 9.37, 4.25], "K111": [8.44, 8.12, 6.87]}}, "gap_in_hse06_ev": 4.23, "gap_in_r2scan_ev": 3.28, "levels": [{"charges": "+1/0", "above_valence_edge_in_hse06_ev": 3.18, "below_conduction_edge_in_hse06_ev": 1.05, "above_valence_edge_in_r2scan_ev": 2.42, "notes_on_hse06": ["Here a carrier lies mainly on the film's atoms beyond the defect's first neighbours at charge 0, in a trap that the film has anyway or that the defect made."]}], "states_in_hse06": [{"charge": "+1", "unpaired_electrons": 0, "lowest_of_the_charges_tried_at_fermi_levels": "below 3.18 eV", "formation_energy_in_r2scan_ev": -1.65, "correction_included_in_hse06_ev": 0.48, "bonds_of_the_added_K": "O at 2.44, O at 2.47, O at 2.54, N at 2.61, N at 2.73, N at 2.87, N at 2.98 Å", "unpaired_electrons_tried_in_either_method": [0], "starts": {"HSE06": 1, "r²SCAN": 7}, "largest_force_ev_per_angstrom": 0.013, "relaxed_positions_of_atoms_that_moved_over_0.15_angstrom": {"O46": [0.48, 7.69, 7.1], "O57": [8.88, 8.93, 4.05], "K111": [9.14, 8.52, 6.47]}}, {"charge": "0", "unpaired_electrons": 1, "carriers": "some trapped elsewhere in the film", "lowest_of_the_charges_tried_at_fermi_levels": "above 3.18 eV", "formation_energy_in_r2scan_ev": 0.78, "bonds_of_the_added_K": "O at 2.43, O at 2.47, O at 2.48, N at 2.62, N at 2.75, N at 2.85, N at 2.93, O at 3.12 Å", "atoms_with_most_spin": [{"atom": "Si93", "spin": 0.56, "from_the_added_atom_angstrom": 5.5, "bonds": "O at 1.65, N at 1.79, N at 1.80, N at 2.15 Å"}], "unpaired_electrons_tried_in_either_method": [1], "starts": {"HSE06": 2, "r²SCAN": 15}, "largest_force_ev_per_angstrom": 0.023, "relaxed_positions_of_atoms_that_moved_over_0.15_angstrom": {"N5": [6.93, 0.33, 3.91], "N44": [9.01, 3.23, 2.26], "O46": [0.49, 7.71, 7.1], "O50": [10.51, 1.75, 4.2], "O55": [7.38, 1.43, 1.62], "O57": [8.81, 8.86, 4.09], "Si93": [7.96, 2.01, 3.05], "Si110": [7.24, 9.31, 4.22], "K111": [9.16, 8.55, 6.52]}}]}